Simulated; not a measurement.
{"formula": "CsHoZnSe3", "space_group": "Cmcm", "property": "electronic permittivity and Born charges", "method": {"name": "HSE06 perturbation theory, with the ions held, on the structure from r²SCAN+rVV10", "program": "our DFT code", "known_error": "In our tests of HSE06 on 19 crystals without moments, the electronic permittivity was typically 2% from the measured one, and at worst 35% too low, but no tested crystal had 4f in the core."}, "notes": ["The indices and the reflectance, at normal incidence, hold well below the gap and above the vibrations, and the polarisability is by Clausius and Mossotti's relation. A single permittivity is a mean over directions, and the single index and the reflectance follow from the mean electronic permittivity. The principal indices are listed lowest first, and the birefringence is their spread.", "Tensors have x along a and y in the plane of a and b, and a Born tensor is that of the atom at its site's listed position, with a row for each direction of the field. An element's sites are numbered in the structure's order.", "The structure's stability wasn't tested in HSE06.", "The remaining notes are on the crystal's structure and ground state.", "Ho is calculated as trivalent, with its 4f electrons held in the core, so their moment and levels are left out. Its PAW file is pslibrary's, regenerated with an added f projector that was set by agreement with VASP.", "The gap in r²SCAN+rVV10 is usually too narrow, but the 4f levels that are left out, above all Pr's and Tb's, can really lie inside a wide gap, and make the real one narrower still."], "caution": "Some of these results are doubtful; see the notes after them.", "values": {"electronic_permittivity": 4.93, "refractive_index": 2.22, "principal_refractive_indices": [2.031, 2.305, 2.315], "birefringence": 0.284, "reflectance_below_the_gap": 0.144, "electronic_polarisability_Å3_per_formula_unit": 23.8, "electronic_permittivity_tensor": [[5.31, 0, 0], [0, 4.12, 0], [0, 0, 5.36]], "born_charges_e": [{"site": "Cs", "mean": 1.44, "tensor": [[1.13, 0, 0], [0, 1.93, 0], [0, 0, 1.27]]}, {"site": "Ho", "mean": 3.48, "tensor": [[4.29, 0, 0], [0, 1.75, 0.37], [0, 0.48, 4.38]]}, {"site": "Zn", "mean": 1.56, "tensor": [[1.96, 0, 0], [0, 0.83, 0], [0, 0, 1.88]]}, {"site": "Se1", "mean": -2.22, "tensor": [[-2.29, 0, 0], [0, -1.2, 0], [0, 0, -3.17]]}, {"site": "Se2", "mean": -2.13, "tensor": [[-2.55, 0, 0], [0, -1.66, 0.08], [0, 0.18, -2.18]]}]}, "structure": {"cell": {"a": 4.105, "b": 15.796, "c": 10.836}, "sites": [["Cs", "4c", 0, 0.2588, 0.25], ["Ho", "4a", 0, 0, 0], ["Zn", "4c", 0, 0.5407, 0.25], ["Se", "4c", 0, 0.946, 0.25], ["Se", "8f", 0, 0.3813, 0.5572]], "relaxed_in": "r²SCAN+rVV10", "starting_structure": "a measured one from the Crystallography Open Database"}, "ground_state": {"method": "r²SCAN+rVV10", "program": "our DFT code", "energy_above_hull_meV_per_atom": 0, "magnetic_order_without_4f_moments": "none"}, "notes_on_the_results": {"notes": ["The field's k-mesh was a little too coarse. So HSE06's response is corrected by two thirds of the change that r²SCAN shows from that mesh to a converged one, since HSE06's electronic permittivity changed by about that share in our tests. Uncorrected, the mean electronic permittivity is 4.87."]}, "run_times": {"this_property": ["Our DFT code, HSE06 single point (12 atoms, 20 k-points): 98 s on 16 vCPUs (AMD EPYC).", "Our DFT code, HSE06 DFPT permittivity and Born charges with their ground state (12 atoms, 20 k-points): 14 min on 32 vCPUs (AMD EPYC).", "Our DFT code, r²SCAN DFPT permittivity and Born charges with their ground state, 2 runs (12 atoms): 77 s (20 k-points) and 4.8 min (81 k-points, 768-point k-mesh for the field's response in a reduced basis) on 16 vCPUs (AMD EPYC).", "Together these used 9.3 vCPU-hours."]}}